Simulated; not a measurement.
{"reaction": "TeHBr → Te + HBr", "what": "Reductive elimination of H–Br from bromohydridotellurium, in the gas", "about": "Each species is calculated as one uncharged molecule in vacuum, in its lowest form found, whatever its form in a real solid, liquid or vapour. Molecules are chosen to fill series, and some have never been made.", "series": ["Reductive elimination of H–Br from MHBr, in the gas", "Reductive elimination of H–X from TeHX, in the gas"], "method": {"program": "The DFT code, in Gaussian basis sets, with all electrons and scalar relativity (X2C).", "structures": "Shapes, conformers and spins were searched with the learned potential OrbMol-v2. The lowest few of each spin were then relaxed in PBE0-D3(BJ), which also gave the harmonic vibrations. That used x2c-TZVPPall on C and H, and the energies' basis on other atoms.", "energies": "Single points on those structures, each with a search for lower electronic states, in x2c-TZVPPall (quadruple zeta from K on) with added diffuse functions, and with no counterpoise correction. Open shells are unrestricted, and so is a singlet where that lowers it. Each species has the spin that is lowest in ωB97M-V, which is the main method. ωB97M(2) is a double hybrid.", "CCSD(T)": "On restricted Hartree–Fock orbitals, in x2c-TZVPPall, plus MP2's change on going to x2c-QZVPPall with added diffuse functions. Hf to Hg instead have cc-pwCVTZ-PP and cc-pwCVQZ-PP, with core potentials. The valence is correlated, with any shells just under it, and the rest is frozen. It isn't extrapolated to a complete basis.", "thermal_terms": "An ideal gas at 1 bar, of rigid rotors with PBE0-D3(BJ)'s unscaled harmonic vibrations. The entropy of modes under about 100 cm⁻¹ is damped by Grimme's formula. Only one conformer counts, so entropies and free energies of floppy molecules are rough. All the methods share these terms, and the spin–orbit shift.", "charges_and_bond_orders": "Intrinsic charges and spin populations come from the DFT code's own form of intrinsic atomic orbitals, and bond orders are Wiberg–Mayer indices in similar orbitals.", "spin_orbit_coupling": "Only degenerate radicals' first-order lowering is counted, from their PBE0 orbitals, or for a free atom from the DFT code's built-in PBE atom."}, "check_against_measurements": "This reaction counts as unchecked, as the check had too few cases like it. On 16 measured enthalpies of reductive elimination (of H2, CH4, SiH4 or a halogen, mostly from groups 13 and 14), ωB97M-V is off by a mean of 11 kJ/mol (3.7%), and passes the marks that were set beforehand.", "check_of_the_search": "Of 139 random reactions that were searched again, with 2.5 times the effort and other random starts, 0 of 263 species and 2 of 32 saddles came out over 4 kJ/mol lower. The largest fall in a barrier was 41 kJ/mol (13%). The reaction enthalpies moved by a mean of 0.1 kJ/mol (0.04%). That leaves out 1 whose repeat hadn't ended.", "doubts": ["Te has a degenerate ground state, whose spin–orbit lowering (about 27 kJ/mol to first order) is treated only roughly, and may be missed in part or wholly. Every method shares that error."], "products_less_reactants": {"enthalpy_at_298_K_kJ_per_mol": {"ωB97M-V": 108.4, "PBE0-D3(BJ)": 122.9, "r²SCAN-D4": 117.3, "ωB97M(2)": 115.7, "CCSD(T)": 107.8}, "agreement": "The 5 values agree on its sign. They span 15 kJ/mol, or 14% of ωB97M-V's.", "its_parts_kJ_per_mol": {"ωB97M-V electronic energy": 133.9, "spin–orbit shift": -26.6, "PBE0-D3(BJ) zero-point energy": -2.3, "heating to 298 K": 3.4}, "PBE0-D3(BJ)_entropy_at_298_K_J_per_mol_K": 97, "ωB97M-V_Gibbs_energy_at_1_bar_kJ_per_mol": {"298 K": 79, "500 K": 60, "700 K": 40}, "D3(BJ)_dispersion's_part_of_PBE0's_value_kJ_per_mol": 4.9}, "barrier": {"path": "One step, in the reactant's spin, in which a hydrogen moves from the centre to the ligand, which leaves. No other mechanism was searched, and one may be faster. No saddle in the product's spin was searched, nor the crossing to it, so the real rate may be higher or lower by powers of ten.", "no_result": "The learned potential OrbMol-v2 found a saddle point, but neither PBE0-D3(BJ) nor ωB97M-V gave one from it that joins these reactants and products. That doesn't show that there is none."}, "species": [{"species": "TeHBr", "name": "bromohydridotellurium", "formula": "HBrTe", "spin": "singlet", "starts_relaxed": {"by the learned potential": 8, "by DFT, until clearly higher": 3}, "in_PBE0-D3(BJ)": {"bonds_to_the_centre": [{"ligand": "H", "count": 1, "distances_Å": {"Te–H": 1.661}, "bond_order": 0.98, "relaxed_force_constant_N_per_m": 270, "ligand's_intrinsic_charge_e": 0.0}, {"ligand": "Br", "count": 1, "distances_Å": {"Te–Br": 2.485}, "bond_order": 0.95, "relaxed_force_constant_N_per_m": 205, "ligand's_intrinsic_charge_e": -0.24}], "angles_degrees": {"Br–Te–H": [94]}, "centre's_charge_e": {"intrinsic": 0.24, "Bader": 0.56}, "dipole_moment_D": 1.44, "highest_filled_level_eV": -6.58, "orbital_gap_eV": 3.84, "zero_point_energy_kJ_per_mol": 18.2, "entropy_at_298_K_J_per_mol_K": 284, "strongest_harmonic_infrared_bands_[cm⁻¹,km/mol]": [[266, 9], [635, 6], [2141, 29]], "atoms_Å": "Te 0.000 0.000 0.000; H -0.346 -0.371 1.581; Br 2.053 -1.400 -0.051"}}, {"species": "Te", "name": "tellurium atom", "formula": "Te", "spin": "triplet", "⟨S²⟩_in_ωB97M-V": 2.003, "spins_tried": ["singlet", "triplet"], "electronic_energies_of_other_low_spins_over_this_one_kJ_per_mol": {"broken-symmetry singlet (a mixture of spins, with ⟨S²⟩ = 1.01 in ωB97M-V)": {"ωB97M-V": 29.7, "PBE0-D3(BJ)": 32.4, "r²SCAN-D4": 31.2, "ωB97M(2)": 35.5}}, "in_PBE0-D3(BJ)": {"centre's_intrinsic_spin_population": 2.0, "dipole_moment_D": 0.0, "highest_filled_level_eV": -6.29, "orbital_gap_eV": 2.26, "zero_point_energy_kJ_per_mol": 0.0, "entropy_at_298_K_J_per_mol_K": 183, "atoms_Å": "Te 0.000 0.000 0.000"}}, {"species": "HBr", "name": "hydrogen bromide", "formula": "HBr", "smiles": "Br", "spin": "singlet"}], "run_times": ["search over shapes, conformers and spins, with the learned potential OrbMol-v2, 2 runs (2 to 3 atoms): 10 to 18 s each on 4 vCPUs (AMD EPYC).", "PBE0-D3(BJ) relaxations and vibrations, in the DFT code, 3 runs (1 to 3 atoms): 6 to 80 s each on 4 vCPUs (AMD EPYC).", "single points in four functionals, with PBE0's charges and bond orders, in the DFT code, 4 runs (1 to 3 atoms): 10 to 44 s each on 4 vCPUs (AMD EPYC).", "PBE0 single points without and with spin–orbit coupling, in the DFT code, 3 runs (1 to 3 atoms): 3 to 10 s each on 4 vCPUs (AMD EPYC).", "CCSD(T) in a triple-zeta basis, and MP2 in a quadruple-zeta one, in the DFT code (3 atoms): 7 s on 8 vCPUs (AMD EPYC).", "CCSD(T) in a triple-zeta basis, and MP2 in a quadruple-zeta one, in the DFT code, 2 runs (1 to 2 atoms): 3 to 10 s each on 4 vCPUs (AMD EPYC).", "search for the saddle point, with the learned potential OrbMol-v2 (3 atoms): 25 s on 4 vCPUs (AMD EPYC).", "PBE0-D3(BJ) saddle search and vibrations, in the DFT code (3 atoms): 304 s on 4 vCPUs (AMD EPYC).", "ωB97M-V saddle search, relaxations and vibrations, in the DFT code (3 atoms): 467 s on 4 vCPUs (AMD EPYC)."]}